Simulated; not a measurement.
{"formula": "ZnSnSb2", "space_group": "I-42d", "property": "relaxed structure and ground state", "method": {"name": "PBE+D3", "program": "dft", "in_general": "The crystal is relaxed with density functional theory in a plane-wave PAW code, using PBE+D3, with spin. That is PBE, a GGA functional, with the D3(BJ) correction for dispersion forces. DFT starts from a learned potential's guess (PET-MAD or PET-OMat) where that lies near the starting structure, and from the starting structure too where the guess goes far. A few collinear magnetic orders are tried wherever a moment survives, and the relaxation keeps the starting symmetry unless such an order lowers it. All this is at 0 K, for perfectly ordered crystals, without zero-point energy, spin–orbit coupling or a Hubbard U."}, "structure": {"cell": {"a": 6.29, "c": 12.648}, "sites": [["Zn", "4a", 0, 0, 0], ["Sn", "4b", 0, 0, 0.5], ["Sb", "8d", 0.2225, 0.25, 0.125]], "relaxed_in": "PBE+D3", "starting_structure": "a calculated one from the Materials Project", "before_relaxation": {"space_group": "I-42d", "cell": {"a": 6.312, "c": 12.686}, "sites": [["Zn", "4a", 0, 0, 0], ["Sn", "4b", 0, 0, 0.5], ["Sb", "8d", 0.2242, 0.25, 0.125]]}}, "values": {"volume_Å3_per_atom": 31.28, "density_g_per_cm3": 5.68, "formation_energy_eV_per_atom": 0.016, "band_gap_eV": 0.0, "magnetic_order": "none"}, "notes_on_the_results": {"notes": ["Relaxed ZnSnSb₂: space group I-42d, 8 atoms in the primitive cell, 31.28 Å³ per atom, 5.68 g/cm³", "Neighbours: Zn has 4 Sb at 2.63 Å [tetrahedron]. Sn has 4 Sb at 2.83 Å [tetrahedron]. Sb has 2 Zn at 2.63 Å and 2 Sn at 2.83 Å.", "Formation energy: 0.016 eV per atom, from hcp Zn (space group P6_3/mmc), white Sn (space group I4_1/amd; PBE+D3 puts this form 49 meV per atom lower than grey Sn) and rhombohedral Sb (space group R-3m).", "Magnetism: no moments survive from a start with parallel spins.", "Band gap (PBE+D3): none, or under 0.05 eV, as the valence and conduction bands touch or nearly do. The density of states at the Fermi level, averaged over about 0.1 eV, is under 0.02 per eV per atom."]}, "run_times": {"this_calculation": ["PBE+D3 single point, 4 runs (8 atoms): from 10 s (36 k-points, spin-polarised) to 17 s (147 k-points, spin-polarised, light settings) on 4 vCPUs, summing to 47 s.", "PBE+D3 relaxation (8 atoms, 147 k-points, 4 steps): 46 s on 4 vCPUs (Intel Xeon).", "PBE+D3 single point with band energies, 2 runs (8 atoms, 200 k-points): 10 s (bands at 4 k-points) and 27 s (bands at 99 k-points) on 4 vCPUs (AMD EPYC).", "PBE+D3 single point with band energies (8 atoms, 200 k-points, bands at 278 k-points): 17 s on 16 vCPUs (AMD EPYC).", "s-dftd3, D3 dispersion energies at several volumes (8 atoms): 1 s on 4 vCPUs (Intel Xeon).", "Together these used 13 vCPU-minutes."]}}